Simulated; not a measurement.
{"reaction": "SeMe(OtBu) → SeMe + OtBu", "what": "Loss of OtBu from (tert-butoxo)(methyl)selenium as a radical, in the gas", "ligands": {"Me": "methyl", "OtBu": "tert-butoxo"}, "about": "Each species is calculated as one uncharged molecule in vacuum, in its lowest form found, whatever its form in a real solid, liquid or vapour. Molecules are chosen to fill series, and some have never been made.", "series": ["Loss of OtBu from MMe(OtBu) as a radical, in the gas", "Loss of X from SeMeX as a radical, in the gas", "Loss of OtBu from Se(OtBu)Z as a radical, in the gas"], "method": {"program": "The DFT code, in Gaussian basis sets, with all electrons and scalar relativity (X2C).", "structures": "Shapes, conformers and spins were searched with the learned potential OrbMol-v2. The lowest few of each spin were then relaxed in PBE0-D3(BJ), which also gave the harmonic vibrations. That used x2c-TZVPPall on C and H, and the energies' basis on other atoms.", "energies": "Single points on those structures, each with a search for lower electronic states, in x2c-TZVPPall (quadruple zeta from K on) with added diffuse functions, and with no counterpoise correction. Open shells are unrestricted, and so is a singlet where that lowers it. Each species has the spin that is lowest in ωB97M-V, which is the main method. ωB97M(2) is a double hybrid.", "CCSD(T)": "On restricted Hartree–Fock orbitals, in x2c-TZVPPall, plus MP2's change on going to x2c-QZVPPall with added diffuse functions. Hf to Hg instead have cc-pwCVTZ-PP and cc-pwCVQZ-PP, with core potentials. The valence is correlated, with any shells just under it, and the rest is frozen. It isn't extrapolated to a complete basis.", "thermal_terms": "An ideal gas at 1 bar, of rigid rotors with PBE0-D3(BJ)'s unscaled harmonic vibrations. The entropy of modes under about 100 cm⁻¹ is damped by Grimme's formula. Only one conformer counts, so entropies and free energies of floppy molecules are rough. All the methods share these terms, and the spin–orbit shift.", "charges_and_bond_orders": "Intrinsic charges and spin populations come from the DFT code's own form of intrinsic atomic orbitals, and bond orders are Wiberg–Mayer indices in similar orbitals.", "spin_orbit_coupling": "Only degenerate radicals' first-order lowering is counted, from their PBE0 orbitals, or for a free atom from the DFT code's built-in PBE atom."}, "check_against_measurements": "This reaction counts as unchecked, as the check had too few cases like it. On 36 measured main-group bond enthalpies (nearly all to H, halogens or alkyls, and none of them to Ga or In), ωB97M-V is off by a mean of 10 kJ/mol (3.1%), and passes the marks that were set beforehand.", "check_of_the_search": "Of 139 random reactions that were searched again, with 2.5 times the effort and other random starts, 0 of 263 species and 2 of 32 saddles came out over 4 kJ/mol lower. The largest fall in a barrier was 41 kJ/mol (13%). The reaction enthalpies moved by a mean of 0.1 kJ/mol (0.04%). That leaves out 1 whose repeat hadn't ended.", "products_less_reactants": {"enthalpy_at_298_K_kJ_per_mol": {"ωB97M-V": 221.2, "PBE0-D3(BJ)": 214.7, "r²SCAN-D4": 209.5, "ωB97M(2)": 234.5, "CCSD(T)": 231.1}, "agreement": "The 5 values agree on its sign. They span 25 kJ/mol, or 11% of ωB97M-V's.", "its_parts_kJ_per_mol": {"ωB97M-V electronic energy": 244.2, "spin–orbit shift": -11.1, "PBE0-D3(BJ) zero-point energy": -14.3, "heating to 298 K": 2.5}, "PBE0-D3(BJ)_entropy_at_298_K_J_per_mol_K": 169, "ωB97M-V_Gibbs_energy_at_1_bar_kJ_per_mol": {"298 K": 171, "500 K": 136, "700 K": 101}, "D3(BJ)_dispersion's_part_of_PBE0's_value_kJ_per_mol": 13.6}, "the_broken_bond_in_PBE0-D3(BJ)": {"ligand": "OtBu", "distances_Å": {"Se–O": 1.798}, "bond_order": 0.87, "relaxed_force_constant_N_per_m": 334, "ligand's_intrinsic_charge_e": -0.33, "ligand's_Bader_charge_e": -0.48, "electronic_energy_to_part_the_unrelaxed_fragments_kJ_per_mol": 244, "their_relaxation_afterwards_kJ_per_mol": {"the rest": 0, "the ligand": -7}}, "ceilings_on_the_rate": {"method": "A rough ceiling, as no path was searched: the equilibrium constant, times the rate at which the two products would rejoin if every collision of hard spheres 5 Å across did so, and at most kT/h. A barrier to rejoining, a change of spin or the need to line up makes the real rate lower, perhaps by powers of ten. It's the forward rate alone, in the high-pressure limit, so a small molecule at a reactor's pressure can be far slower, and a surface far faster. The rates aren't checked against measurements, and an error of 10 kJ/mol changes one 8-fold at 300 °C. The methods share their entropies, whose error can be tenfold too, and isn't in the spread.", "200 °C": {"log10_of_the_rate_per_s": {"ωB97M-V": -5.7, "PBE0-D3(BJ)": -5.0, "r²SCAN-D4": -4.4, "ωB97M(2)": -7.2, "CCSD(T)": -6.8}, "spread_across_methods_in_powers_of_ten": 2.8, "in_ωB97M-V": {"set_by": "the products' parting", "ΔH_kJ_per_mol": 220, "log10_of_the_prefactor_of_exp(−ΔH/RT)_per_s": 18.6}}, "300 °C": {"log10_of_the_rate_per_s": {"ωB97M-V": -1.5, "PBE0-D3(BJ)": -0.9, "r²SCAN-D4": -0.4, "ωB97M(2)": -2.7, "CCSD(T)": -2.4}, "spread_across_methods_in_powers_of_ten": 2.3, "in_ωB97M-V": {"set_by": "the products' parting", "ΔH_kJ_per_mol": 220, "log10_of_the_prefactor_of_exp(−ΔH/RT)_per_s": 18.5}}, "400 °C": {"log10_of_the_rate_per_s": {"ωB97M-V": 1.5, "PBE0-D3(BJ)": 2.0, "r²SCAN-D4": 2.4, "ωB97M(2)": 0.5, "CCSD(T)": 0.8}, "spread_across_methods_in_powers_of_ten": 1.9, "in_ωB97M-V": {"set_by": "the products' parting", "ΔH_kJ_per_mol": 219, "log10_of_the_prefactor_of_exp(−ΔH/RT)_per_s": 18.5}}}, "species": [{"species": "SeMe(OtBu)", "name": "(tert-butoxo)(methyl)selenium", "formula": "C5H12OSe", "spin": "singlet", "starts_relaxed": {"by the learned potential": 32, "by DFT, until clearly higher": 1}, "in_PBE0-D3(BJ)": {"bonds_to_the_centre": [{"ligand": "Me", "count": 1, "distances_Å": {"Se–C": 1.934}, "bond_order": 1.0, "relaxed_force_constant_N_per_m": 258, "ligand's_intrinsic_charge_e": -0.08}, {"ligand": "OtBu", "count": 1, "distances_Å": {"Se–O": 1.798}, "bond_order": 0.87, "relaxed_force_constant_N_per_m": 334, "ligand's_intrinsic_charge_e": -0.33}], "angles_degrees": {"C–Se–O": [98]}, "centre's_charge_e": {"intrinsic": 0.41, "Bader": 0.57}, "dipole_moment_D": 1.59, "highest_filled_level_eV": -6.09, "orbital_gap_eV": 5.52, "zero_point_energy_kJ_per_mol": 427.8, "entropy_at_298_K_J_per_mol_K": 408, "strongest_harmonic_infrared_bands_[cm⁻¹,km/mol]": [[916, 31], [1211, 97], [1388, 54], [3129, 36], [3138, 48]], "atoms_Å": "Se 0.000 0.000 0.000; C -0.770 1.044 1.434; H -0.846 2.081 1.113; H -0.068 0.973 2.265; H -1.741 0.658 1.735; C -2.831 0.533 -2.840; C -2.170 -0.283 -1.742; C -3.134 -0.517 -0.592; C -1.648 -1.600 -2.291; O -1.069 0.556 -1.334; H -3.686 -0.007 -3.250; H -3.177 1.489 -2.445; H -2.122 0.728 -3.645; H -3.498 0.434 -0.198; H -3.992 -1.101 -0.931; H -2.646 -1.071 0.212; H -1.138 -2.167 -1.509; H -0.946 -1.418 -3.106; H -2.470 -2.210 -2.670"}}, {"species": "SeMe", "name": "methylselenium", "formula": "CH3Se", "spin": "doublet", "⟨S²⟩_in_ωB97M-V": 0.753, "starts_relaxed": {"by the learned potential": 16, "by DFT, until clearly higher": 3}, "in_PBE0-D3(BJ)": {"bonds_to_the_centre": [{"ligand": "Me", "count": 1, "distances_Å": {"Se–C": 1.932}, "bond_order": 1.06, "relaxed_force_constant_N_per_m": 264, "ligand's_intrinsic_charge_e": -0.04}], "centre's_charge_e": {"intrinsic": 0.04, "Bader": 0.06}, "centre's_intrinsic_spin_population": 0.99, "dipole_moment_D": 1.49, "highest_filled_level_eV": -6.3, "orbital_gap_eV": 2.54, "zero_point_energy_kJ_per_mol": 92.3, "entropy_at_298_K_J_per_mol_K": 254, "strongest_harmonic_infrared_bands_[cm⁻¹,km/mol]": [[520, 29], [1366, 6], [1459, 12], [3056, 5], [3144, 7]], "atoms_Å": "Se 0.000 0.000 0.000; C -0.362 -0.458 -1.841; H -1.317 -0.046 -2.160; H 0.434 0.002 -2.432; H -0.327 -1.535 -1.984"}}, {"species": "OtBu", "name": "tert-butoxyl radical", "formula": "C4H9O", "smiles": "CC(C)(C)[O]", "spin": "doublet", "⟨S²⟩_in_ωB97M-V": 0.754}], "run_times": ["search over shapes, conformers and spins, with the learned potential OrbMol-v2, 3 runs (5 to 19 atoms): 17 to 161 s each on 4 vCPUs (AMD EPYC, Intel Xeon).", "PBE0-D3(BJ) relaxations and vibrations, in the DFT code (19 atoms): 158 s on 8 vCPUs (AMD EPYC).", "single points in four functionals, with PBE0's charges and bond orders, in the DFT code (19 atoms): 121 s on 8 vCPUs (AMD EPYC).", "PBE0-D3(BJ) relaxations and vibrations, in the DFT code, 2 runs (5 to 14 atoms): 50 to 79 s each on 4 vCPUs (AMD EPYC).", "single points in four functionals, with PBE0's charges and bond orders, in the DFT code, 2 runs (5 to 14 atoms): 34 to 85 s each on 4 vCPUs (AMD EPYC).", "CCSD(T) in a triple-zeta basis, and MP2 in a quadruple-zeta one, in the DFT code, 2 runs (14 to 19 atoms): 158 to 355 s each on 16 vCPUs (AMD EPYC).", "CCSD(T) in a triple-zeta basis, and MP2 in a quadruple-zeta one, in the DFT code (5 atoms): 53 s on 4 vCPUs (AMD EPYC).", "PBE0-D3(BJ) single points of the two unrelaxed fragments, in the DFT code (14 atoms): 14 s on 4 vCPUs (AMD EPYC)."]}